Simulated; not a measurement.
{"material": "Fd-3m Bi₂Ru₂O₇(100) on Cmcm CrB(010)", "family": "joints between two conductors", "design": {"substrate": "CrB", "film": "Bi2Ru2O7", "fit": 1}, "method": "One abrupt interface between two stoichiometric slabs in vacuum, at 0 K, with the film strained to the substrate. Indices are on the axes of each space group's standard setting. Each crystal was relaxed beforehand in r²SCAN+rVV10 in VASP. The learned potential PET-MAD ranked its faces and endings, and with D3 chose the arrangement, and but for magnetic metals and some other magnets set the film's thinning and inner displacements and each slab's far face, which DFT holds as they are. r²SCAN+rVV10 in our DFT code (PAW, 480 eV, dipole correction) relaxed up to 6 Å on each side of the interface, and the same atoms of each slab alone, for up to three pairs of endings. The values are those of the pair with the highest work of separation less the cost of its two cuts, which is the potential's less what the bare slabs gain in DFT.", "check_against_measurements": {"summary": "The works were compared with published values for 30 pairs. The 6 pairs of solid elements, whose values rest on estimated surface energies, were 0.27 J/m² off (root mean square), but the 24 of a metal on a carbide, nitride or boride, mostly measured as liquid drops and then raised by 28% (the median by which the solid metals' calculated surface energies exceed their liquids' measured surface tensions), were 1.3 J/m² too high on average, and their differences hardly beat predicting none (1.15 against 1.26 J/m²). The work functions of 41 faces, nearly all of elements, were 0.31 eV off, and 0.11 eV too low on average. Works between other compounds, and the distance, are unchecked. About a fifth of the library was added after this comparison: most of its magnets, ordered alloys and semimetals, every crystal of over 24 atoms, and those with Pr, Nd or a noble gas.", "properties": {"work of separation": {"bar": "missed, with an error in a change of 1.18 J/m², against a bar of 0.45 and 1.44 for predicting no change", "least_change_taken_as_resolved": "1.45 J/m²"}, "contact potential": {"bar": "missed, with an error in a change of 0.41 eV, against a bar of 0.30 and 0.82 for predicting no change", "least_change_taken_as_resolved": "0.45 eV"}}}, "warnings": ["Nothing tests how far the two crystals would react in time, or whether this interface could be grown. Other faces, endings or oxygen contents can give very different values."], "caution": "Some of these results are doubtful; see the notes after them.", "substrate": {"formula": "CrB", "space_group": "Cmcm", "lattice_lengths_A": [2.905, 7.79, 2.899], "face": "(010)", "cells_in_the_ending": 1, "outer_planes_before_relaxing": "Cr, B at 0.6 Å, B at 1.6 Å, Cr at 2.3 Å", "on_the_relaxed_bare_face": "each element's outermost atom lies at a depth of 0.0 Å for Cr and 0.4 Å for B", "bare_work_function_eV": 4.25}, "film": {"formula": "Bi2Ru2O7", "space_group": "Fd-3m", "lattice_lengths_A": [10.266, 10.266, 10.266], "face": "(100)", "cells_in_the_ending": 1, "outer_planes_before_relaxing": "BiRu, O at 0.8 Å, O₅ at 1.3 Å, O at 1.8 Å (the cut goes through a plane of Bi₂Ru₂, and leaves it partly filled, with BiRu)", "on_the_relaxed_bare_face": "each element's outermost atom lies at a depth of 0.0 Å for O, 1.3 Å for Bi and 1.7 Å for Ru", "note": "The lattice lengths are the unstrained crystal's, and the bare levels the strained film's.", "bare_work_function_eV": 4.47}, "fit": "2 cells of Bi₂Ru₂O₇(100) on 13 of CrB(010), with [010] along [203], in 109.5 Å² and 266 atoms; the film is strained by +2.0% and +1.8% in the plane and −0.8% along its normal", "values": {"work_of_separation_J_per_m2": 2.59, "shortest_distance_across_A": 1.63, "contact_potential_eV": 0.22}, "standard_errors": {}, "definitions": {"work_of_separation_J_per_m2": "The energy to part the interface into two relaxed slabs, with the film still strained.", "shortest_distance_across_A": "The shortest distance between an atom of the substrate and one of the film.", "contact_potential_eV": "The film's work function less the substrate's, on the bare faces that join."}, "search": ["the learned potential PET-MAD, with D3's dispersion, relaxed 32 placings of 2 pairs of endings, and has a work of separation of 2.99 J/m² for this one", "CrB ends, before relaxing and in one cell of its face, in Cr, B at 0.6 Å, B at 1.6 Å, Cr at 2.3 Å", "Bi₂Ru₂O₇ ends, before relaxing and in one cell of its face, in BiRu, O at 0.8 Å, O₅ at 1.3 Å, O at 1.8 Å (the cut goes through a plane of Bi₂Ru₂, and leaves it partly filled, with BiRu)"], "other_endings": [], "bonding": "shortest distance across 1.63 Å (O–Cr, the film's atom first); contacts within 1.17 times their covalent radii and 0.7 Å of both atoms' shortest: O–Cr 11.0 per nm² at 1.63–2.06 Å, Ru–B 1.8 per nm² at 2.14–2.30 Å, Ru–Cr 3.7 per nm² at 2.40–2.54 Å, Bi–Cr 1.8 per nm² at 2.43–2.53 Å", "structure": {"cell_A": [[-8.696, -5.809, 0.0], [5.797, -8.714, 0.0], [0.0, 0.0, 38.4]], "symbols": "Cr B B Cr Cr B B Cr Cr B B Cr Cr B B Cr Cr B B Cr Cr B B Cr Cr B B Cr Cr B B Cr Cr B B Cr Cr B B Cr Cr B B Cr Cr B B Cr Cr B B Cr Cr B B Cr Cr B B Cr Cr B B Cr Cr B B Cr Cr B B Cr Cr B B Cr Cr B B Cr Cr B B Cr Cr B B Cr Cr B B Cr Cr B B Cr Cr B B Cr Cr B B Cr Cr B B Cr Cr B B Cr Cr B B Cr Cr B B Cr Cr B B Cr Cr B B Cr Cr B B Cr Cr B B Cr Cr B B Cr Cr B B Cr Cr B B Cr Cr B B Cr Cr B B Cr Bi Ru O O O O O O O Bi Bi Ru Ru O O O O O O O Bi Bi Ru Ru O O O O O O O Bi Bi Ru Ru O O O O O O O Bi Bi Ru Ru O O O O O O O Bi Ru Bi Ru O O O O O O O Bi Bi Ru Ru O O O O O O O Bi Bi Ru Ru O O O O O O O Bi Bi Ru Ru O O O O O O O Bi Bi Ru Ru O O O O O O O Bi Ru", "substrate_atoms": 156, "positions_from_the_learned_potential_A": [[-3.62, -5.81, 7.49], [-5.07, -7.26, 7.92], [-3.62, -7.26, 9.0], [-5.07, -8.71, 9.65], [-3.62, -7.26, 11.25], [-5.07, -8.71, 11.88], [-3.62, -8.71, 12.89], [-5.07, -7.26, 13.5], [-3.59, -5.81, 15.12], [-5.05, -7.29, 15.7], [-3.58, -7.25, 16.8], [-5.04, -8.65, 17.5], [-3.62, -2.91, 7.49], [-5.07, -4.36, 7.92], [-3.62, -4.36, 9.0], [-5.07, -5.81, 9.65], [-3.62, -4.36, 11.25], [-5.07, -5.81, 11.88], [-3.62, -5.81, 12.89], [-5.07, -4.35, 13.5], [-3.62, -2.92, 15.12], [-5.08, -4.32, 15.7], [-3.62, -4.36, 16.77], [-5.08, -5.79, 17.13], [-0.73, -8.72, 7.49], [-2.17, -10.17, 7.92], [-0.72, -10.17, 9.0], [-2.17, -11.62, 9.65], [-0.72, -10.17, 11.25], [-2.17, -11.62, 11.88], [-0.72, -11.62, 12.89], [-2.17, -10.16, 13.52], [-0.73, -8.7, 15.16], [-2.18, -10.15, 15.82], [-0.75, -10.21, 16.82], [-2.32, -11.69, 17.43], [-0.73, -5.81, 7.49], [-2.17, -7.26, 7.92], [-0.72, -7.26, 9.0], [-2.17, -8.71, 9.65], [-0.72, -7.26, 11.25], [-2.17, -8.71, 11.88], [-0.72, -8.71, 12.89], [-2.16, -7.26, 13.51], [-0.71, -5.78, 15.15], [-2.14, -7.23, 15.79], [-0.68, -7.15, 16.77], [-1.98, -8.62, 17.48], [-0.73, -2.91, 7.49], [-2.17, -4.36, 7.92], [-0.72, -4.36, 9.0], [-2.17, -5.81, 9.65], [-0.72, -4.36, 11.25], [-2.17, -5.81, 11.88], [-0.72, -5.81, 12.89], [-2.17, -4.35, 13.51], [-0.72, -2.91, 15.17], [-2.16, -4.36, 15.8], [-0.7, -4.38, 16.82], [-2.16, -5.76, 17.57], [5.07, -8.72, 7.49], [-2.17, -1.45, 7.92], [-0.72, -1.45, 9.0], [-2.17, -2.9, 9.65], [-0.72, -1.45, 11.25], [-2.17, -2.9, 11.88], [-0.72, -2.9, 12.89], [-2.17, -1.46, 13.51], [5.08, -8.75, 15.13], [-2.19, -1.47, 15.77], [-0.75, -1.44, 16.78], [-2.2, -2.93, 17.42], [2.17, -8.72, 7.49], [0.73, -10.17, 7.92], [2.17, -10.17, 9.0], [0.73, -11.62, 9.65], [2.17, -10.17, 11.25], [0.72, -11.62, 11.88], [-3.62, -2.9, 12.89], [0.72, -10.16, 13.52], [2.16, -8.74, 15.11], [0.7, -10.17, 15.81], [2.14, -10.24, 16.72], [0.72, -11.66, 17.43], [2.17, -5.81, 7.49], [0.73, -7.26, 7.92], [2.17, -7.26, 9.0], [0.73, -8.71, 9.65], [2.17, -7.26, 11.25], [0.72, -8.71, 11.88], [2.17, -8.71, 12.89], [0.72, -7.26, 13.51], [2.16, -5.79, 15.1], [0.73, -7.25, 15.77], [2.16, -7.21, 16.7], [0.78, -8.66, 17.47], [-6.52, -8.72, 7.49], [0.73, -4.36, 7.92], [2.17, -4.36, 9.0], [0.73, -5.81, 9.65], [2.17, -4.36, 11.25], [0.72, -5.81, 11.88], [2.17, -5.81, 12.89], [0.72, -4.35, 13.51], [-6.53, -8.72, 15.13], [0.74, -4.35, 15.81], [2.23, -4.34, 16.79], [0.83, -5.76, 17.54], [-6.52, -5.81, 7.49], [0.73, -1.45, 7.92], [-6.52, -7.26, 9.0], [0.73, -2.9, 9.65], [-6.52, -7.26, 11.25], [0.72, -2.9, 11.88], [-6.52, -8.71, 12.89], [0.72, -1.46, 13.51], [-6.55, -5.82, 15.11], [0.72, -1.48, 15.8], [-6.5, -7.28, 16.76], [0.79, -2.93, 17.46], [-0.73, -11.62, 7.49], [-2.17, -13.07, 7.92], [-6.52, -4.36, 9.0], [-7.97, -5.81, 9.65], [-6.52, -4.36, 11.25], [-7.97, -5.81, 11.88], [-6.52, -5.81, 12.89], [-2.18, -13.07, 13.5], [-0.75, -11.6, 15.15], [-2.2, -13.08, 15.76], [-0.74, -13.06, 16.75], [-7.94, -5.83, 17.39], [-3.62, -11.62, 7.49], [3.62, -7.26, 7.92], [-3.62, -13.07, 9.0], [3.62, -8.71, 9.65], [-3.62, -13.07, 11.25], [3.62, -8.71, 11.88], [5.07, -8.71, 12.89], [3.62, -7.27, 13.5], [-3.61, -11.61, 15.12], [3.61, -7.31, 15.72], [-3.67, -13.16, 16.75], [3.42, -8.76, 17.4], [-3.62, -8.72, 7.49], [-5.07, -10.17, 7.92], [-3.62, -10.17, 9.0], [3.62, -5.81, 9.65], [-3.62, -10.17, 11.25], [3.62, -5.81, 11.88], [-3.62, -11.62, 12.89], [-5.07, -10.16, 13.5], [-3.58, -8.7, 15.14], [-5.06, -10.12, 15.71], [-3.63, -10.11, 16.78], [3.65, -5.81, 17.17], [-2.34, -7.62, 30.91], [1.42, -4.65, 30.65], [3.17, -4.96, 30.29], [-4.28, -7.21, 30.25], [1.16, -3.0, 30.01], [-2.1, -5.63, 29.88], [-2.93, -9.55, 29.9], [-6.66, -4.62, 29.98], [-1.15, -7.89, 29.17], [-4.73, -8.97, 28.81], [-3.98, -5.47, 28.79], [-0.67, -6.12, 28.52], [0.04, -2.46, 28.56], [-0.21, -4.3, 27.85], [-3.83, -3.52, 27.48], [-2.88, -9.13, 27.32], [-6.65, -5.31, 27.25], [1.49, -2.43, 27.26], [-2.27, -6.12, 27.33], [-4.66, -7.21, 26.83], [1.49, -4.54, 26.26], [-3.65, -11.05, 25.96], [-2.89, -7.53, 26.04], [-6.47, -6.82, 26.1], [-1.03, -7.92, 25.28], [-0.23, -4.24, 24.82], [-3.0, -6.06, 24.84], [-6.46, -8.35, 24.78], [-5.85, -5.45, 24.79], [-3.55, -8.97, 24.86], [-5.33, -10.84, 24.33], [-1.92, -13.27, 23.47], [0.21, -2.35, 23.74], [-5.06, -9.03, 23.57], [-4.28, -5.35, 23.61], [-4.7, -7.18, 22.78], [-8.2, -6.49, 22.07], [-5.67, -4.22, 22.72], [-3.66, -9.57, 22.35], [-2.63, -5.42, 22.32], [1.97, -3.25, 22.28], [-0.34, -4.43, 21.58], [-3.04, -7.59, 21.27], [-6.65, -7.38, 20.8], [1.38, -4.64, 20.83], [-3.43, -11.02, 21.07], [-5.39, -10.64, 20.49], [-4.92, -8.5, 19.1], [0.93, -3.02, 19.46], [-2.08, -5.54, 19.29], [-2.59, -9.55, 20.05], [-6.37, -4.81, 20.39], [-8.01, -6.05, 19.12], [-4.61, -5.59, 19.5], [-0.69, -1.6, 18.88], [4.91, -9.08, 30.91], [-0.03, -11.91, 30.65], [-4.08, -3.51, 30.29], [2.97, -8.66, 30.25], [-0.29, -10.26, 30.01], [-3.55, -12.89, 29.88], [-1.48, -2.28, 29.9], [0.59, -6.08, 29.98], [0.3, -0.63, 29.17], [2.52, -10.42, 28.81], [3.26, -6.92, 28.79], [-2.12, -13.38, 28.52], [-1.41, -9.72, 28.56], [-1.66, -11.56, 27.85], [-5.27, -10.78, 27.48], [-1.43, -1.87, 27.32], [0.6, -6.76, 27.25], [0.05, -9.69, 27.26], [4.98, -7.57, 27.33], [2.58, -8.66, 26.83], [0.04, -11.8, 26.26], [-2.2, -3.79, 25.96], [4.36, -8.99, 26.04], [0.78, -8.27, 26.1], [0.42, -0.66, 25.28], [-1.68, -11.5, 24.82], [4.25, -7.51, 24.84], [0.79, -9.8, 24.78], [1.39, -6.91, 24.79], [-2.1, -1.71, 24.86], [-3.88, -3.58, 24.33], [-0.51, -6.08, 23.53], [-1.19, -9.67, 23.61], [2.21, -10.49, 23.52], [3.01, -6.82, 23.56], [2.61, -8.64, 22.75], [-0.96, -7.84, 22.03], [1.51, -6.23, 22.17], [-2.18, -2.43, 22.15], [-4.12, -12.59, 22.28], [0.72, -10.24, 22.15], [-1.71, -11.44, 21.92], [4.27, -9.18, 21.27], [0.95, -8.22, 21.03], [0.1, -11.9, 21.11], [-2.1, -4.07, 20.9], [-3.98, -3.94, 20.63], [2.14, -8.74, 18.81], [0.5, -11.33, 19.18], [-2.46, -11.89, 19.22], [-2.0, -2.97, 19.24], [0.93, -5.72, 19.25], [-0.53, -8.46, 18.9], [3.59, -6.74, 19.49], [-1.15, -10.36, 19.06]], "relaxed_positions_A": [[-3.62, -5.81, 7.49], [-5.07, -7.26, 7.92], [-3.62, -7.26, 9.0], [-5.07, -8.71, 9.65], [-3.62, -7.26, 11.25], [-5.07, -8.71, 11.88], [-3.62, -8.71, 12.89], [-5.07, -7.26, 13.5], [-3.58, -5.81, 15.12], [-5.05, -7.29, 15.73], [-3.58, -7.26, 16.8], [-5.05, -8.67, 17.51], [-3.62, -2.91, 7.49], [-5.07, -4.36, 7.92], [-3.62, -4.36, 9.0], [-5.07, -5.81, 9.65], [-3.62, -4.36, 11.25], [-5.07, -5.81, 11.88], [-3.62, -5.81, 12.89], [-5.08, -4.36, 13.51], [-3.62, -2.91, 15.14], [-5.08, -4.32, 15.75], [-3.63, -4.36, 16.79], [-5.08, -5.81, 17.16], [-0.73, -8.72, 7.49], [-2.17, -10.17, 7.92], [-0.72, -10.17, 9.0], [-2.17, -11.62, 9.65], [-0.72, -10.17, 11.25], [-2.17, -11.62, 11.88], [-0.72, -11.62, 12.89], [-2.17, -10.16, 13.53], [-0.72, -8.71, 15.15], [-2.18, -10.14, 15.83], [-0.76, -10.2, 16.85], [-2.35, -11.67, 17.44], [-0.73, -5.81, 7.49], [-2.17, -7.26, 7.92], [-0.72, -7.26, 9.0], [-2.17, -8.71, 9.65], [-0.72, -7.26, 11.25], [-2.17, -8.71, 11.88], [-0.72, -8.71, 12.89], [-2.17, -7.26, 13.53], [-0.72, -5.78, 15.16], [-2.15, -7.23, 15.8], [-0.69, -7.14, 16.79], [-1.99, -8.61, 17.48], [-0.73, -2.91, 7.49], [-2.17, -4.36, 7.92], [-0.72, -4.36, 9.0], [-2.17, -5.81, 9.65], [-0.72, -4.36, 11.25], [-2.17, -5.81, 11.88], [-0.72, -5.81, 12.89], [-2.18, -4.35, 13.53], [-0.72, -2.92, 15.16], [-2.16, -4.35, 15.84], [-0.69, -4.36, 16.84], [-2.17, -5.76, 17.57], [5.07, -8.72, 7.49], [-2.17, -1.45, 7.92], [-0.72, -1.45, 9.0], [-2.17, -2.9, 9.65], [-0.72, -1.45, 11.25], [-2.17, -2.9, 11.88], [-0.72, -2.9, 12.89], [-2.17, -1.46, 13.52], [5.07, -8.76, 15.13], [-2.18, -1.47, 15.79], [-0.75, -1.46, 16.8], [-2.21, -2.9, 17.45], [2.17, -8.72, 7.49], [0.73, -10.17, 7.92], [2.17, -10.17, 9.0], [0.73, -11.62, 9.65], [2.17, -10.17, 11.25], [0.72, -11.62, 11.88], [-3.62, -2.9, 12.89], [0.72, -10.16, 13.53], [2.15, -8.74, 15.13], [0.69, -10.18, 15.83], [2.13, -10.24, 16.75], [0.71, -11.64, 17.49], [2.17, -5.81, 7.49], [0.73, -7.26, 7.92], [2.17, -7.26, 9.0], [0.73, -8.71, 9.65], [2.17, -7.26, 11.25], [0.72, -8.71, 11.88], [2.17, -8.71, 12.89], [0.72, -7.27, 13.53], [2.15, -5.79, 15.12], [0.72, -7.23, 15.79], [2.15, -7.22, 16.72], [0.74, -8.66, 17.51], [-6.52, -8.72, 7.49], [0.73, -4.36, 7.92], [2.17, -4.36, 9.0], [0.73, -5.81, 9.65], [2.17, -4.36, 11.25], [0.72, -5.81, 11.88], [2.17, -5.81, 12.89], [0.72, -4.35, 13.53], [-6.52, -8.73, 15.14], [0.74, -4.35, 15.84], [2.22, -4.35, 16.8], [0.83, -5.77, 17.56], [-6.52, -5.81, 7.49], [0.73, -1.45, 7.92], [-6.52, -7.26, 9.0], [0.73, -2.9, 9.65], [-6.52, -7.26, 11.25], [0.72, -2.9, 11.88], [-6.52, -8.71, 12.89], [0.72, -1.46, 13.52], [-6.55, -5.82, 15.11], [0.72, -1.49, 15.81], [-6.5, -7.29, 16.76], [0.81, -2.93, 17.48], [-0.73, -11.62, 7.49], [-2.17, -13.07, 7.92], [-6.52, -4.36, 9.0], [-7.97, -5.81, 9.65], [-6.52, -4.36, 11.25], [-7.97, -5.81, 11.88], [-6.52, -5.81, 12.89], [-2.17, -13.07, 13.52], [-0.75, -11.6, 15.16], [-2.19, -13.09, 15.78], [-0.74, -13.06, 16.77], [-7.91, -5.84, 17.39], [-3.62, -11.62, 7.49], [3.62, -7.26, 7.92], [-3.62, -13.07, 9.0], [3.62, -8.71, 9.65], [-3.62, -13.07, 11.25], [3.62, -8.71, 11.88], [5.07, -8.71, 12.89], [3.62, -7.27, 13.51], [-3.6, -11.62, 15.13], [3.61, -7.31, 15.74], [-3.67, -13.17, 16.76], [3.43, -8.76, 17.4], [-3.62, -8.72, 7.49], [-5.07, -10.17, 7.92], [-3.62, -10.17, 9.0], [3.62, -5.81, 9.65], [-3.62, -10.17, 11.25], [3.62, -5.81, 11.88], [-3.62, -11.62, 12.89], [-5.07, -10.17, 13.51], [-3.59, -8.7, 15.15], [-5.06, -10.14, 15.75], [-3.63, -10.12, 16.79], [3.65, -5.84, 17.2], [-2.36, -7.6, 30.94], [1.41, -4.63, 30.67], [3.15, -4.95, 30.32], [-4.29, -7.19, 30.27], [1.14, -2.98, 30.03], [-2.12, -5.61, 29.91], [-2.95, -9.53, 29.93], [-6.67, -4.6, 30.0], [-1.16, -7.87, 29.19], [-4.75, -8.95, 28.84], [-4.0, -5.45, 28.81], [-0.69, -6.1, 28.55], [0.02, -2.44, 28.59], [-0.23, -4.28, 27.87], [-3.84, -3.5, 27.5], [-2.89, -9.11, 27.35], [-6.67, -5.29, 27.28], [1.48, -2.41, 27.28], [-2.28, -6.1, 27.36], [-4.68, -7.19, 26.85], [1.47, -4.52, 26.29], [-3.67, -11.03, 25.99], [-2.91, -7.52, 26.06], [-6.49, -6.8, 26.13], [-1.05, -7.91, 25.31], [-0.25, -4.22, 24.84], [-3.01, -6.04, 24.86], [-6.47, -8.33, 24.81], [-5.87, -5.44, 24.82], [-3.57, -8.96, 24.88], [-5.34, -10.82, 24.35], [-1.95, -13.3, 23.56], [0.22, -2.4, 23.68], [-5.05, -8.99, 23.59], [-4.29, -5.34, 23.62], [-4.65, -7.16, 22.81], [-8.16, -6.46, 22.09], [-5.7, -4.25, 22.74], [-3.65, -9.55, 22.38], [-2.63, -5.35, 22.37], [2.0, -3.22, 22.29], [-0.3, -4.31, 21.72], [-3.06, -7.57, 21.24], [-6.65, -7.31, 20.74], [1.4, -4.61, 20.88], [-3.44, -11.01, 21.11], [-5.35, -10.6, 20.49], [-4.91, -8.43, 19.12], [0.93, -3.01, 19.49], [-2.14, -5.53, 19.36], [-2.63, -9.55, 20.09], [-6.35, -4.76, 20.39], [-7.93, -6.1, 19.16], [-4.56, -5.47, 19.51], [-0.71, -1.52, 18.94], [4.89, -9.06, 30.94], [-0.04, -11.89, 30.67], [-4.09, -3.49, 30.32], [2.95, -8.64, 30.27], [-0.31, -10.25, 30.03], [-3.57, -12.88, 29.91], [-1.5, -2.27, 29.93], [0.57, -6.06, 30.0], [0.28, -0.61, 29.19], [2.5, -10.4, 28.84], [3.25, -6.9, 28.81], [-2.14, -13.36, 28.55], [-1.43, -9.7, 28.59], [-1.68, -11.55, 27.87], [-5.29, -10.76, 27.5], [-1.44, -1.85, 27.35], [0.58, -6.74, 27.28], [0.03, -9.68, 27.28], [4.96, -7.56, 27.36], [2.57, -8.64, 26.85], [0.02, -11.78, 26.29], [-2.22, -3.77, 25.99], [4.34, -8.97, 26.06], [0.76, -8.25, 26.13], [0.4, -0.64, 25.31], [-1.7, -11.48, 24.84], [4.23, -7.49, 24.86], [0.77, -9.78, 24.81], [1.38, -6.89, 24.82], [-2.12, -1.69, 24.88], [-3.89, -3.56, 24.35], [-0.56, -6.06, 23.55], [-1.24, -9.66, 23.62], [2.21, -10.46, 23.56], [2.98, -6.8, 23.58], [2.64, -8.62, 22.79], [-1.01, -7.81, 22.04], [1.49, -6.19, 22.21], [-2.2, -2.38, 22.21], [-4.15, -12.58, 22.3], [0.69, -10.2, 22.19], [-1.72, -11.4, 21.96], [4.29, -9.12, 21.32], [0.91, -8.21, 21.04], [0.1, -11.88, 21.19], [-2.07, -4.01, 20.97], [-3.95, -3.87, 20.67], [2.12, -8.74, 18.84], [0.48, -11.27, 19.25], [-2.55, -11.89, 19.23], [-1.99, -2.91, 19.29], [0.94, -5.7, 19.3], [-0.55, -8.47, 18.95], [3.42, -6.76, 19.55], [-1.21, -10.37, 19.1]], "largest_force_eV_per_A": 0.074}, "notes_on_the_results": {"warnings": ["The joined cell has rearranged, moving an atom of O in Bi₂Ru₂O₇ by 1.5 Å, and another search could end elsewhere.", "The crystals have begun to react or mix, and the values include that. These atoms have lost at least half of their shortest bonds to their own crystal, and are bonded to the other: 1 O of Bi₂Ru₂O₇ (from Bi to Cr).", "Alone, the slab of Bi₂Ru₂O₇ has rearranged, moving an atom of O by 3.3 Å. Its bare levels are that slab's, and the work is measured against it."]}, "run_times": ["structure search with the learned potential PET-MAD and D3 (266 atoms): 974 s on 16 vCPUs (AMD EPYC).", "r²SCAN+rVV10 relaxation of a slab in our DFT code, 3 runs (110 to 266 atoms): 175 to 1,106 s each on 16 vCPUs (AMD EPYC).", "r²SCAN+rVV10 single point of a slab in our DFT code (266 atoms): 575 s on 60 vCPUs (Intel Xeon).", "r²SCAN+rVV10 single point of a slab in our DFT code, 2 runs (110 to 156 atoms): 121 to 203 s each on 16 vCPUs (AMD EPYC)."]}